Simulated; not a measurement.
{"formula": "Sn5S2Br6", "space_group": "C2/m", "property": "band gap", "method": {"name": "HSE06, without phonons or spin–orbit coupling, but for the values that name the coupling", "program": "dft", "known_error": "In our tests on 150 semiconductors to which it gave 1 to 4 eV, HSE06 missed the measured gap by 0.3 eV on average, and was up to about 1 eV too narrow in ionic ones."}, "notes": ["HSE06's band edges were sought on its k-mesh, at points where the ground state's bands lie at or near their edges, and where its own levels pointed to a narrower gap. So a place that symmetry doesn't fix is usually taken from those bands, and is only rough.", "The change that spin–orbit coupling makes to the gap is from HSE06 made self-consistent with it.", "Coordinates of k are in the reciprocal axes of the conventional cell."], "values": {"band_gap_eV": 1.96, "gap_type": "indirect", "valence_top_at": "near k = (0.03, 0.19, −0.11)", "conduction_bottom_at": "zone-boundary point k = (1, 0, 0)", "least_direct_gap_eV": 2.06, "least_direct_gap_at": "zone-boundary point k = (1, 0, 0)", "band_gap_with_spin_orbit_eV": 1.93, "least_direct_gap_with_spin_orbit_eV": 2.01}, "structure": {"cell": {"a": 13.469, "b": 4.192, "c": 13.818, "beta": 99.18}, "sites": [["Sn", "2a", 0, 0, 0], ["Sn", "4i", 0.1215, 0, 0.464], ["Sn", "4i", 0.2168, 0, 0.771], ["S", "4i", 0.2825, 0, 0.5994], ["Br", "4i", 0.1222, 0, 0.2001], ["Br", "4i", 0.3664, 0, 0.0577], ["Br", "4i", 0.4165, 0, 0.3442]], "relaxed_in": "r²SCAN+rVV10", "starting_structure": "a calculated one, made by putting other elements into a structure from the Materials Project or the Crystallography Open Database and relaxing it with the learned potential PET-OMat"}, "ground_state": {"method": "r²SCAN+rVV10", "program": "dft", "energy_above_hull_meV_per_atom": 12, "band_gap_eV": 1.6, "band_gap_with_spin_orbit_eV": 1.57, "magnetic_order": "none"}, "run_times": {"this_property": ["HSE06 single point with band energies, 2 runs (13 atoms): 21 s (36 k-points, bands at 4 k-points) and 30 s (15 k-points, bands at 2 k-points) on 16 vCPUs.", "HSE06+SOC single point with band energies (13 atoms, 15 k-points, bands at 2 k-points): 31 s on 32 vCPUs (AMD EPYC).", "Together these used 30 vCPU-minutes."]}}